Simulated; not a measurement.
{"formula": "SmFeO3", "space_group": "Pnma", "property": "relaxed structure and ground state", "method": {"name": "revPBE", "program": "our DFT code", "in_general": "The crystal is relaxed with density functional theory in our DFT code, a plane-wave PAW code, using revPBE, a GGA functional, with spin. DFT starts from a learned potential's guess (PET-MAD or PET-OMat) where that lies near the starting structure, and from the starting structure too where the guess goes far. A few collinear magnetic orders are tried wherever a moment survives, and the relaxation keeps the starting symmetry unless such an order lowers it. All this is at 0 K, for perfectly ordered crystals, without zero-point energy, spin–orbit coupling, a Hubbard U or long-range dispersion forces.", "caveats": ["Sm's empty 4f level may really lie below the conduction band, and narrow the gap.", "Holding 4f in the core can leave false steps in formation energy against La and Lu, which keep it in the valence. We haven't measured them in revPBE. A frozen 4f shell overstates the lanthanides' contraction. In our r²SCAN tests against measured cells, insulators' volumes were typically 2% too large with Pr or Nd and 1 to 2% too small with Dy to Tm, against 0.5% too large with Y, La or Lu.", "Our PAW files hold the 4f electrons of Sm in the core, as those of a trivalent ion, so its 4f moments and levels are left out unless a method treats that shell by name."]}, "notes": ["Sm is calculated as trivalent, with its 4f electrons held in the core, so their moment and levels are left out. Its PAW file is pslibrary's, regenerated by Quantum ESPRESSO 7.5's atomic code with an added f projector that was set by agreement with VASP."], "caution": "Some of these results are doubtful; see the notes after them.", "values": {"volume_Å3_per_atom": 12.12, "density_g_per_cm3": 6.97, "formation_energy_eV_per_atom": -2.233, "band_gap_eV": 0.73, "least_direct_gap_eV": 0.73, "magnetic_order_without_4f_moments": "antiferromagnetic", "net_spin_moment_without_4f_moments_μB_per_formula_unit": 0.0, "largest_atomic_spin_moment_without_4f_moments_μB": 3.6}, "structure": {"cell": {"a": 5.732, "b": 7.789, "c": 5.428}, "sites": [["Sm", "4c", 0.0661, 0.25, 0.5174], ["Fe", "4a", 0, 0, 0], ["O", "4c", 0.4675, 0.25, 0.399], ["O", "8d", 0.1981, 0.5527, 0.3004]], "relaxed_in": "revPBE", "starting_structure": "a measured one from the Crystallography Open Database", "before_relaxation": {"space_group": "Pnma", "cell": {"a": 5.592, "b": 7.706, "c": 5.398}, "sites": [["Sm", "4c", 0.0555, 0.25, 0.5147], ["Fe", "4a", 0, 0, 0], ["O", "4c", 0.474, 0.25, 0.408], ["O", "8d", 0.199, 0.545, 0.303]]}}, "measured": ["Measured at an unlisted temperature: a = 5.592 Å, b = 7.706 Å and c = 5.398 Å (Sangaletti et al., Journal of the European Ceramic Society 21, 719, 2001; COD 1526441). The relaxed volume is 4.2% larger. In the measured cell, the relaxed fractional coordinates put every atom within 0.07 Å of its measured place."], "notes_on_the_results": {"notes": ["Relaxed SmFeO₃: space group Pnma, 20 atoms in the primitive cell, 12.12 Å³ per atom, 6.97 g/cm³", "Neighbours: Sm has 8 O at 2.33 to 2.74 Å [1 more O at 3.22 Å]. Fe has 6 O (4 at 2.03 and 2 at 2.08 Å) [FeO₆ octahedron]. O1 has 2 Fe at 2.03 Å (147° apart) and 2 Sm at 2.33 and 2.39 Å. O2 has 2 Fe at 2.03 and 2.08 Å (147° apart) and 3 Sm (1 at 2.37, 1 at 2.56 and 1 at 2.74 Å). The shortest Sm–Fe distance is 3.16 Å, Sm–Sm 3.82 Å and Fe–Fe 3.89 Å.", "Formation energy: −2.233 eV per atom, from rhombohedral Sm (space group R-3m), ferromagnetic bcc Fe (space group Im-3m) and O₂ molecules.", "Holding 4f in the core can leave false steps in formation energy against La and Lu, which keep it in the valence. We haven't measured them in revPBE. A frozen 4f shell overstates the lanthanides' contraction. In our r²SCAN tests against measured cells, insulators' volumes were typically 2% too large with Pr or Nd and 1 to 2% too small with Dy to Tm, against 0.5% too large with Y, La or Lu. Sm's empty 4f level may really lie below the conduction band, and narrow the gap.", "Magnetism: antiferromagnetic, with no net moment. Spins are opposed in all of the Fe–Fe pairs at 3.89 Å and in all at 3.95 Å. The spins form alternating (110) layers, 2.3 Å apart. The pairs that O bridges at over 140° are Fe–O–Fe at 3.89 Å (147°) and 3.95 Å (147°), all opposed. The moments within atomic spheres, whose radii are about 0.4 of each atom's shortest bond and so grow with it, are Fe ±3.60 μB. Sm's 4f moment is left out, since its 4f electrons are held in the core.", "This is the lowest state found from 25 collinear starts. On one structure close to the final one, rougher runs with fewer k-points give the states these energies in meV per Fe, by the share of Fe–Fe pairs that are opposed: this order (all at 3.89 Å and all at 3.95 Å), −260; none at 3.89 Å and all at 3.95 Å, −165; half at 3.89 Å and half at 3.95 Å, −113; none at 3.89 Å and half at 3.95 Å, −81; parallel, 0. With each relaxed and with the full k-points, this state lies 217 meV per Fe below parallel spins. The list leaves out further states, from −72 up. In the list, the state at 0 is a metal.", "Parallel spins stay a metal, where this order has a gap. They may have missed a filling of the orbitals that would give them one too, so the difference between the two may not be a coupling of the spins, and isn't counted as one.", "Band gap (revPBE): 0.73 eV, direct, at the zone-boundary point k = (0, 0.5, 0.5). Here k is in the reciprocal axes of the conventional cell."], "on_the_method": {"caveats": ["Parallel spins stay a metal, where this order has a gap. They may have missed a filling of the orbitals that would give them one too, so the difference between the two may not be a coupling of the spins, and isn't counted as one."]}}, "run_times": {"this_calculation": ["Our DFT code, revPBE single point, 22 runs: from 12 s (20 atoms, 36 k-points, spin-polarised) to 2.1 min (40 atoms, 36 k-points, spin-polarised, light settings) on 4 vCPUs, summing to 13 min.", "Our DFT code, revPBE single point, 14 runs (spin-polarised): from 11 s (20 atoms, 72 k-points, light settings) to 60 s (40 atoms, 48 k-points, light settings) on 16 vCPUs, summing to 5.8 min.", "Our DFT code, revPBE relaxation, 3 runs (20 atoms, spin-polarised): from 50 s (72 k-points, 8 steps) to 3.2 min (180 k-points, 11 steps) on 16 vCPUs (AMD EPYC), summing to 5.9 min.", "Our DFT code, revPBE single point with band energies, 2 runs (20 atoms, 180 k-points, spin-polarised): 25 s (bands at 13 k-points) and 67 s (bands at 180 k-points) on 16 vCPUs.", "Together these used 4.4 vCPU-hours."]}}